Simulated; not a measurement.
{"formula": "Ca5Pd2Ga", "space_group": "I4/mcm", "property": "Bader charges", "method": {"name": "r²SCAN, with Bader's analysis of the density", "program": "our DFT code", "known_error": "In our tests on over 100 crystals, our DFT code's and VASP's mean charges of an element differed by 0.01 e in the median, and by about 0.3 e at most, in perchlorates, where our DFT code's match a calculation with all the electrons."}, "notes": ["A Bader charge is not an oxidation state: in a salt it's usually smaller, and in an alloy it also counts how the atoms share the space.", "Our own script averages the atoms' charges, and gives any maximum of the density on a bond between two like atoms of a non-metal or metalloid to those atoms.", "Electrons between the atoms, as in an electride, count as an atom's unless the density has a maximum there."], "values": {"mean_charges_e": {"Ca": 1.27, "Pd": -1.84, "Ga": -2.67}, "mean_basin_volumes_Å3": {"Ca": 16.8, "Pd": 37.1, "Ga": 58.2}}, "structure": {"cell": {"a": 7.779, "c": 14.318}, "sites": [["Ca", "4c", 0, 0, 0], ["Ca", "16l", 0.1715, 0.6715, 0.1398], ["Pd", "8h", 0.376, 0.876, 0], ["Ga", "4a", 0, 0, 0.25]], "relaxed_in": "r²SCAN", "starting_structure": "a calculated one from the Alexandria database"}, "ground_state": {"method": "r²SCAN", "program": "our DFT code", "energy_above_hull_meV_per_atom": 0, "magnetic_order": "none"}, "run_times": {"this_property": ["Our DFT code, r²SCAN single point with Bader charges (16 atoms, 200 k-points): 37 s on 4 vCPUs (AMD EPYC)."]}}